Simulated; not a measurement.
{"formula": "Nb3TeI7", "space_group": "P3m1", "property": "one free layer's structure and bands, and the energy to peel it off the crystal", "method": {"name": "r²SCAN+rVV10", "program": "dft", "known_error": "In our tests its exfoliation energies lay within the wide scatter of measurements for three crystals and 35% under the one measurement for a fourth, the gaps of 11 monolayers were on average a fifth narrower than tunnelling spectra give on a substrate (which itself narrows them), and the ionisation energies of three dichalcogenides were within 0.15 eV of the usual values on a substrate, so that with the narrow gaps their affinities came out 0.4 to 0.6 eV too large, while wide-gap BN's ionisation energy was 1.5 eV too small."}, "notes": ["The layer is polar, so its ionisation energies and affinities are for its lower face and then its upper one, by the heights in its structure.", "The layer's values leave out spin–orbit coupling, which can narrow a gap by several tenths of an eV, and move its edges, where they have Te or I states.", "The shortest contact between the crystal's layers is Te–I.", "The layer was relaxed with about 14 Å of vacuum between its images, keeping its symmetry, and wasn't tested for distortions or unstable vibrations. Its cell is converged to about 0.3% by its stress, with any steps made between relaxations in fixed cells.", "The space group and the ground state are the bulk crystal's, as are the sizes of the errors in the later notes, though their warnings about the method hold for the layer too."], "caution": "Some of these results are doubtful; see the notes after them.", "values": {"exfoliation_energy_meV_per_Å2": 17.9, "exfoliation_energy_meV_per_atom": 83, "layer_band_gap_eV": 0.8, "layer_gap_is_direct": true, "layer_valence_top_at": "Γ", "layer_conduction_bottom_at": "Γ", "layer_ionisation_energy_eV": [4.95, 5.61], "layer_electron_affinity_eV": [4.15, 4.81], "layer_step_in_vacuum_level_eV": 0.66, "layer_magnetic_order": "none", "layer_thickness_between_outermost_nuclei_Å": 3.94, "layer_strain_when_freed_percent": 0.0, "layer_spacing_in_the_crystal_Å": 6.95, "shortest_contact_between_layers_Å": 3.79}, "structure": {"free_layer": {"layer_group_in_its_standard_setting": "p3m1", "cell": {"a": 7.67, "b": 7.67, "gamma": 120.0}, "columns": ["element", "x", "y", "height_Å"], "atoms": [["Nb", 0.2643, 0.1322, -0.108], ["Nb", 0.8678, 0.1322, -0.108], ["Nb", 0.8678, 0.7357, -0.108], ["Te", 0.0, 0.0, 1.969], ["I", 0.168, 0.3361, -1.969], ["I", 0.168, 0.832, -1.969], ["I", 0.6639, 0.832, -1.969], ["I", 0.6667, 0.3333, -1.586], ["I", 0.0036, 0.5018, 1.417], ["I", 0.4982, 0.5018, 1.417], ["I", 0.4982, 0.9964, 1.417]], "relaxed_in": "r²SCAN+rVV10"}, "bulk_crystal": {"cell": {"a": 7.67, "c": 6.949}, "sites": [["Nb", "3d", 0.132, 0.868, 0], ["Te", "1a", 0, 0, 0.2971], ["I", "1b", "1/3", "2/3", 0.7865], ["I", "3d", 0.5012, 0.4988, 0.2229], ["I", "3d", 0.8309, 0.1691, 0.7363]], "relaxed_in": "r²SCAN+rVV10", "starting_structure": "a calculated one from the Materials Project"}}, "ground_state": {"method": "r²SCAN+rVV10", "program": "dft", "energy_above_hull_meV_per_atom": 0, "magnetic_order": "none"}, "notes_on_the_results": {"notes": ["Where the edges lie is less sure than the gap, since other valleys may come close.", "The layer's gap in HSE06 isn't given, since that is set up only for a layer with a gap of its own whose two faces' vacuum levels differ by under 0.5 eV.", "In the DFT code's r²SCAN+rVV10, with no dipole correction, the layer's gap is 0.74 eV with spin–orbit coupling and 0.80 eV without. Without the dipole correction, the field of the layer's images can move both these results, so neither can be set against the 0.80 eV that it has with that correction.", "The gap with spin–orbit coupling isn't given as a value, since its run lacks a dipole correction.", "The remaining notes are on the crystal's structure and ground state.", "At its size, the gap in r²SCAN+rVV10 is typically 20 to 40% too narrow, by our tests, and can be under half the real one."]}, "run_times": {"this_property": ["r²SCAN+rVV10 single point, 7 runs (11 atoms): from 20 s (16 k-points, cell with vacuum) to 36 s (36 k-points, cell with vacuum) on 4 vCPUs (AMD EPYC), summing to 3.2 min.", "r²SCAN+rVV10 single point, 5 runs (11 atoms, 96 k-points): 16 to 20 s each on 16 vCPUs (AMD EPYC), summing to 90 s.", "r²SCAN+rVV10 relaxation in a fixed cell, 2 runs (11 atoms, 16 k-points, cell with vacuum): 15 s (4 steps) and 16 s (5 steps) on 16 vCPUs (AMD EPYC).", "r²SCAN+rVV10 single point with band energies, 4 runs (11 atoms, 16 k-points, cell with vacuum): from 19 s (bands at 18 k-points) to 28 s (bands at 33 k-points) on 16 vCPUs (AMD EPYC), summing to 90 s.", "r²SCAN+rVV10+SOC single point with band energies (11 atoms, 36 k-points, bands at 9 k-points, cell with vacuum): 57 s on 16 vCPUs (AMD EPYC).", "Together these used 84 vCPU-minutes."]}}